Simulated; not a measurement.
{"property": "binding energies and charge levels of a defect pair", "host": "zinc-blende ZnTe", "formula": "ZnTe", "space_group": "F-43m", "defect": "Al on a site of Zn next to N on a site of Te", "symbol": "Al_Zn–N_Te", "method": "The defects' values and the gaps are calculated by DFT, and not measured. The main ones are the hybrid HSE06's, with r²SCAN's beside them where those were obtained. The program is the DFT code (and for some runs version 0.2.0), a plane-wave PAW code, at 420 eV, with one mean-value k-point in each supercell. In every functional the cell is held at r²SCAN's lattice, and the host's sites and the distances between them are r²SCAN's. At each charge r²SCAN relaxed many starts in the small cell (sites, bonds made or broken, spins and random moves), and the best of those in the main cell. HSE06 then relaxed the best few at the charges that might be stable, with further starts where a carrier might settle on one atom. Charged cells have Kumagai and Oba's correction (Phys. Rev. B 89, 195205), by our own code, with the static permittivity. Band edges are the perfect crystal's in the same functional, a hybrid's from a coarse mesh plus r²SCAN's change to a fine one, and they aren't shifted to the measured gap. As a check of the size, r²SCAN's lowest structures were relaxed again in the large cell. There is no spin–orbit coupling, dispersion term or vibrational energy. Each run's spin is collinear and fixed. Open shells with no net spin were tried only on dangling bonds in a covalent crystal, or where some moments had turned over by themselves. Holes on separate anions were mostly tried only with parallel spins, so their net spin is undecided.", "known_error": "Against 60 measured levels of pairs, most of them in Si and none a deep one in an oxide, this method's HSE06 missed by 0.09 eV on average and by at most 0.42, so close levels or spins may be in the wrong order, and 14 of the 60 came out metastable or at or beyond a band's edge. Against 18 measured binding energies HSE06 missed by 0.21 eV on average and by at most 0.74, nearly always binding too strongly. Other functionals' values weren't checked against measurements. Levels in wide-gap oxides and nitrides are probably less sure, since they move with the share of exact exchange. The large cell moved about 95% of r²SCAN's levels and bindings by 0.09 eV or less, though it tends to move a layered host's further. Searching 61 defects again, with three times the random moves, found a lower state in HSE06 for 5 of them, by 0.2 to 0.5 eV, and at 7 of 183 stable charges.", "definitions": "The two parts are nearest neighbours of their kinds of site, and an interstitial lies beside its partner or on an atom beside it. A binding energy is the separate parts' energy less the pair's, so it's positive where they attract. At a fixed charge the parts share it in the cheapest way that their counted states allow, which may leave a hole (h⁺) or an electron (e⁻) to the crystal. At a given Fermi level each has its own stable charge, and electrons come and go at that level. A neutral defect is the lowest of its neutral state and its charged ones with their carriers given to the crystal, at the band's edge or self-trapped. Each charge has the lowest sites, shape and spin that were found for it, so a level may join states on unlike sites. Levels are thermodynamic. Stable charges, structures and unlabelled values are HSE06's. A level at or just beyond an edge is of a localised state, and may lie inside the real gap, above all where HSE06's is too narrow. Another functional's values are for the same charges, from its own valence band, and may lie outside its own gap. They're left out where no such state was obtained in it, or its lowest isn't counted. A state isn't counted if a carrier has over 30% of its weight spread on the far half of the atoms, so shallow, hydrogen-like levels are missing, and such a donor or acceptor shows as charged across the gap. Nor is one in which the host breaks down at an extreme charge, by joining its anions with more holes than the parts bring or by further atoms leaving their sites, though most that have a milder charge's shape do count, as do most pairs with v_O at +2. Such states weren't searched in full. A state's energy is its cell's less the perfect cell's, with its electrons exchanged at the valence band's top and no reservoir for its atoms. Its nearest atoms are in Å from its middle. An atom's moment is the spin in its share of the cell, which can be a neighbour's dangling bond's. A small v is a vacancy.", "notes_with_values_in_HSE06_unless_they_name_another_method": [], "band_gap_eV": {"HSE06": 2.24, "r2SCAN": 1.79}, "binding_energies": {"at_fixed_charge": [{"reaction": "Al_Zn(+1) + N_Te(-1) → Al_Zn–N_Te(0)", "binding_eV": {"HSE06": 0.89, "r2SCAN": 0.87, "r2SCAN_in_the_large_cell": 0.87}}], "by_fermi_level_in_HSE06": [{"fermi_level": "the valence band's top", "reaction": "Al_Zn(+1) + N_Te(-1) → Al_Zn–N_Te(0)", "binding_eV": {"HSE06": 0.89}}, {"fermi_level": "mid-gap", "reaction": "Al_Zn(+1) + N_Te(-1) → Al_Zn–N_Te(0)", "binding_eV": {"HSE06": 0.89}}, {"fermi_level": "the conduction band's bottom", "reaction": "Al_Zn(+1) + N_Te(-1) → Al_Zn–N_Te(0)", "binding_eV": {"HSE06": 0.89}}], "between_neutral_defects_in_HSE06": {"binding_eV": {"HSE06": 3.13}, "with_their_carriers_in_the_crystal": ["Al_Zn(+1)", "N_Te(-1)"]}}, "stable_charges_in_HSE06": [0], "charge_transition_levels": [], "levels_at_or_just_beyond_an_edge_in_HSE06": [{"transition": "(0/-1)", "above_valence_band_eV": {"HSE06": 2.26, "r2SCAN": 1.86, "r2SCAN_in_the_large_cell": 1.88}, "below_conduction_band_in_HSE06_eV": -0.02}], "parts_alone": {"Al_Zn": {"stable_charges_in_HSE06": [1], "charge_transition_levels": [], "levels_at_or_just_beyond_an_edge_in_HSE06": [{"transition": "(+1/-1)", "above_valence_band_eV": {"HSE06": 2.27, "r2SCAN": 1.94, "r2SCAN_in_the_large_cell": 1.94}, "below_conduction_band_in_HSE06_eV": -0.03}]}, "N_Te": {"stable_charges_in_HSE06": [-1], "charge_transition_levels": []}}, "states": [{"method": "HSE06", "charge": 2, "stable_for_fermi_levels_eV": null, "net_spin_μB": 0, "structure": "One Te lies between the sites, with 1 N at 2.06 Å, 3 Zn at 2.58 to 2.86 Å and 1 Al at 3.26 Å. One Al lies 0.52 Å from a 4-fold site of Zn, with 1 N at 1.83 Å, 4 Te at 2.63 to 3.26 Å and 1 Zn at 3.37 Å. One N lies between the sites, with 1 Al at 1.83 Å, 1 Zn at 1.99 Å and 1 Te at 2.06 Å. A 4-fold site of Te is empty, 1.55 Å from the Te, 4.67 Å from the Al and 3.61 Å from the N. A 4-fold site of Te is empty, 2.89 Å from the Te, 2.38 Å from the Al and 1.25 Å from the N. The two empty sites are 4.32 Å apart.", "energy_eV": {"HSE06": 9384.749}, "of_which_Kumagai_Oba_correction_eV": 0.27}, {"method": "HSE06", "charge": 0, "stable_for_fermi_levels_eV": [0.0, 2.24], "net_spin_μB": 0, "structure": "One Al lies 0.62 Å from a 4-fold site of Zn, with 1 N at 1.86 Å, 3 Te at 2.73 Å and 3 Zn at 3.25 Å. One N lies on a 4-fold site of Te, with 1 Al at 1.86 Å and 3 Zn at 2.05 Å. Those two atoms are 1.86 Å apart.", "energy_eV": {"HSE06": 9383.186}, "of_which_Kumagai_Oba_correction_eV": 0, "nearest_atoms": ["Al 0.54 0.54 -0.54", "N -0.54 -0.54 0.54", "Zn -1.76 -1.76 -0.56", "Zn -1.76 0.56 1.76", "Zn 0.56 -1.76 1.76", "Te -0.62 2.28 -2.28", "Te 2.28 2.28 0.62", "Te 2.28 -0.62 -2.28"]}, {"method": "HSE06", "charge": -1, "stable_for_fermi_levels_eV": null, "net_spin_μB": 1, "structure": "One Al lies 0.80 Å from a 4-fold site of Zn, with 1 N at 1.85 Å, 3 Te at 2.83 to 2.84 Å and 3 Zn at 3.16 to 3.18 Å. One N lies on a 4-fold site of Te, with 1 Al at 1.85 Å and 3 Zn at 2.02 Å. Those two atoms are 1.85 Å apart. Its largest moments, in μB, are 0.22 on Al.", "energy_eV": {"HSE06": 9385.447}, "of_which_Kumagai_Oba_correction_eV": 0.149}, {"method": "HSE06", "charge": -2, "stable_for_fermi_levels_eV": null, "net_spin_μB": 0, "structure": "One Al lies between the sites, with 1 N at 1.75 Å, 3 Zn at 2.46 to 3.11 Å and 2 Te at 3.08 Å. One N lies 0.79 Å from a 4-fold site of Te, with 1 Al at 1.75 Å and 2 Zn at 1.89 Å. A 4-fold site of Zn is empty, 1.72 Å from the Al and 2.70 Å from the N. Those two atoms are 1.75 Å apart.", "energy_eV": {"HSE06": 9387.793}, "of_which_Kumagai_Oba_correction_eV": 0.532}], "search": {"charges_tried": [-4, -3, -2, -1, 0, 1, 2], "r2SCAN_relaxations_in_the_small_cell": 387, "r2SCAN_relaxations_in_the_main_cell": 36, "HSE06_relaxations": 14}, "host_crystal": {"lattice": "relaxed in r²SCAN", "primitive_cell_Å": ["3.0569 -3.0569 0.0000", "-3.0569 0.0000 -3.0569", "3.0569 3.0569 0.0000"], "atoms_Å": ["Zn 0.0000 0.0000 0.0000", "Te 1.5284 -1.5284 -1.5284"], "static_permittivity_in_r2SCAN_xx_yy_zz": [10.5, 10.5, 10.5], "supercells": {"small": {"atoms": 64, "nearest_image_Å": 12.2}, "main": {"atoms": 216, "nearest_image_Å": 18.3, "matrix": [[-3, -6, -3], [-3, 0, 3], [-3, 0, -3]], "k_point": [0.23, -0.23, -0.25]}, "large": {"atoms": 384, "nearest_image_Å": 24.5}}}, "run_times": ["search of many r²SCAN relaxations, four at a time, in the small cell, 11 runs (64 atoms): 1,202 to 4,263 s each on 16 vCPUs (AMD EPYC).", "r²SCAN relaxation, in the main cell, 38 runs: 6 to 37 s each on one H100.", "HSE06 band edges, in the primitive cell (2 atoms): 12 s on 32 vCPUs (AMD EPYC).", "r²SCAN band edges, in the primitive cell, 2 runs (2 atoms): 6 to 27 s each on 32 vCPUs (AMD EPYC).", "HSE06 relaxation, in the main cell, 15 runs: 19 to 7,169 s each on one H100.", "r²SCAN relaxation, in the large cell, 4 runs: 12 to 37 s each on one H100."]}